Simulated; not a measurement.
{"formula": "C5H4ClNO", "space_group": "Fdd2", "property": "orbital make-up of the electronic states", "method": {"name": "r²SCAN+rVV10, with Löwdin's projections of the states", "program": "our DFT code", "known_error": "In our tests on 61 crystals, our DFT code and VASP agreed within 0.05 eV on a centre and 1 point on a share nine times in ten, but another choice of orbitals often changes a share by 10 to 60% of itself, and typically moves a centre by 0.1 eV, or by 0.3 for an early metal's d and 0.7 for a metal's p."}, "notes": ["Our DFT code projects the states on free atoms' orbitals, made orthogonal by Löwdin's method, and our own script averages over energy, so counts and shares are approximate.", "A shell's centre is the mean energy of the middle 80% of its filled states, over all its element's atoms, and its marks are the means around their 10% and 90% points. Its count includes its share of the bonds, so a formally empty shell has one too.", "Energies are from the valence-band top, and states are counted down to −12 eV. A shell may have gaps between its marks, so its centre is a mean and needn't be a level. Weight in a distant band can pull a mark far out, and the centre too.", "The shares of the highest filled and the lowest empty state are means over any states that are degenerate with them. Those within 0.3 eV can differ, since a flatter band nearby can outweigh that state.", "The rest of the states lies in shells that aren't named, such as most elements' outer s, or in no orbital, as between the atoms.", "The remaining notes are on the crystal's structure and ground state.", "In a crystal of molecules, the gap in r²SCAN+rVV10 was typically 35 to 45% narrower than by G₀W₀ in our tests."], "caution": "Some of these results are doubtful; see the notes after them.", "values": {"filled_shells": {"C 2p": {"electrons_per_atom": 2.7, "centre_eV": -5.09, "lower_mark_eV": -9.8, "upper_mark_eV": -0.7}, "H 1s": {"electrons_per_atom": 0.6, "centre_eV": -6.21, "lower_mark_eV": -10.4, "upper_mark_eV": -3.2}, "O 2p": {"electrons_per_atom": 4.7, "centre_eV": -4.55, "lower_mark_eV": -9.2, "upper_mark_eV": -0.7}, "N 2p": {"electrons_per_atom": 3.6, "centre_eV": -4.29, "lower_mark_eV": -10.0, "upper_mark_eV": -1.2}, "Cl 3p": {"electrons_per_atom": 5.1, "centre_eV": -3.19, "lower_mark_eV": -6.6, "upper_mark_eV": -1.5}}, "shares_within_0.3_eV_of_the_valence_band_top_percent": {"C 2p": 64, "O 2p": 24, "Cl 3p": 11, "the rest": 1}, "shares_within_0.3_eV_of_the_conduction_band_bottom_percent": {"C 2p": 62, "N 2p": 27, "Cl 3p": 2, "H 1s": 1, "O 2p": 1, "the rest": 8}, "shares_of_the_highest_filled_state_percent": {"C 2p": 64, "O 2p": 23, "Cl 3p": 12, "the rest": 1}, "shares_of_the_lowest_empty_state_percent": {"C 2p": 62, "N 2p": 27, "Cl 3p": 1, "H 1s": 1, "the rest": 9}}, "structure": {"cell": {"a": 22.896, "b": 25.081, "c": 3.642}, "sites": [["C", "16b", 0.0417, 0.1976, -0.0094], ["C", "16b", 0.0643, 0.1157, 0.2278], ["C", "16b", 0.0995, 0.2135, 0.0019], ["C", "16b", 0.1089, 0.4281, 0.3825], ["C", "16b", 0.1243, 0.1273, 0.25], ["H", "16b", 0.0072, 0.2233, 0.8889], ["H", "16b", 0.0472, 0.3522, 0.6206], ["H", "16b", 0.0631, 0.4392, 0.3971], ["H", "16b", 0.1117, 0.253, 0.9097], ["O", "16b", 0.0896, 0.3407, 0.6329], ["N", "16b", 0.0247, 0.1492, 0.104], ["Cl", "16b", 0.0402, 0.0535, 0.37]], "relaxed_in": "r²SCAN+rVV10", "starting_structure": "a measured one from the Crystallography Open Database"}, "ground_state": {"method": "r²SCAN+rVV10", "program": "our DFT code", "energy_above_hull_meV_per_atom": 316, "magnetic_order": "none"}, "notes_on_the_results": {"notes": ["What a shell has below the lowest energy that is counted, as in the 2s bands of N, O and F, is left out, so its count can be short. That limit may run through a band here, so the marks and centres of H 1s and N 2p may depend on it.", "The remaining notes are on the crystal's structure and ground state.", "Its volume ends 6% smaller than in the measured structure from which it began. The calculation leaves out thermal and zero-point expansion."]}, "run_times": {"this_property": ["Our DFT code, r²SCAN+rVV10 single point with density of states (48 atoms, 7×7×7 k-mesh, 16×16×16 k-mesh for the density of states): 6.2 min on 16 vCPUs (AMD EPYC)."]}}